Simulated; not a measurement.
{"material": "amorphous Ge₀.₉Al₀.₁O₁.₉₅ on InAs", "family": "amorphous insulators on silicon, germanium and other cubic channels", "design": {"channel": "InAs", "host": "Ge", "guest": "Al", "share": 0.1, "nitrogen": 0}, "what": "one cell of amorphous Ge₀.₉Al₀.₁O₁.₉₅", "formula": "Al4Ge35O76", "method": "Quenched from the melt with the learned potential PET-MAD, which also gave the vibrations, and relaxed with its cell in r²SCAN (our DFT code). The gap with vibrations is from one snapshot, so its difference from the gap at rest is noisy. A gap is at Γ. It passes over one filled level for every 20 anions, and up to as many empty ones that are spread over fewer than ten atoms. The optical permittivity is from r²SCAN in VASP.", "check_against_measurements": {"summary": "This method failed its check, against internal photoemission from one group on 12 channels and photoemission from seven groups on silicon. Between channels, a change in the insulator's conduction edge over the channel's valence edge was 0.68 eV off (root mean square), where 0.5 was allowed and predicting no change gives 0.70. A change of insulator was 0.69 eV off for electrons, against 0.64, and 0.87 for holes, against 0.92. Without silica, both were about twice as far off as predicting no change. Against internal photoemission, the conduction edges of insulators other than silica lay 0.5 eV too low on silicon, on average, and 0.5 eV too high on germanium. Barriers for holes were 0.7 eV too high on average, and Al₂O₃'s and HfO₂'s on silicon 0.9 to 2.3 eV too high. Nine of the alloy channels weren't compared, SiGe among them. The channel's gap, which the barrier for electrons subtracts, is unchecked, as are the density, the permittivity and the bonds.", "properties": {}}, "caveats": ["By our own rule, a cell is partly crystallised if its cations' strongest Bragg peak is over half a perfect crystal's. Glassy ones have 0.15 to 0.4 of it, and some lie between.", "The hybrid's gaps of these glasses can miss those of real films by about 2 eV either way. Silica's is 9.9 eV against a measured 8.9 (Afanas'ev and Stesmans, 2000)."], "quench_ps": 13.8, "partly_crystallised": false, "density_g_cm3": 3.372, "optical_permittivity_zz": 2.501, "gap_ev": {"r2scan": 3.337, "hse06": 4.529, "dielectric_dependent_pbe0": 6.874, "dielectric_dependent_pbe0_with_vibrations": 6.418}, "cations": {"Al": {"anions_around": 4.25, "median_bond_angstrom": 1.751}, "Ge": {"anions_around": 4.029, "median_bond_angstrom": 1.747}}, "largest_force_left_ev_angstrom": 0.037, "structure_from_learned_potential": {"lattice_angstrom": [[12.425, 0.0, 0.0], [0.0, 12.425, 0.0], [0.0, 0.0, 12.425]], "sites_fractional": [["Ge", 0.7684, 0.3084, 0.7859], ["O", 0.233, 0.1693, 0.3396], ["O", 0.1911, 0.4466, 0.875], ["O", 0.7236, 0.7111, 0.0113], ["O", 0.4767, 0.6756, 0.3599], ["O", 0.9111, 0.996, 0.8961], ["Ge", 0.2674, 0.5521, 0.1436], ["Al", 0.7557, 0.5529, 0.7168], ["O", 0.2341, 0.2362, 0.9474], ["Ge", 0.6016, 0.6421, 0.021], ["O", 0.8033, 0.4173, 0.7131], ["O", 0.3839, 0.5351, 0.2142], ["Ge", 0.7457, 0.68, 0.4856], ["Ge", 0.2147, 0.0827, 0.5829], ["O", 0.2505, 0.0085, 0.9373], ["O", 0.865, 0.0105, 0.67], ["O", 0.6697, 0.0752, 0.0414], ["Ge", 0.8863, 0.5232, 0.158], ["O", 0.2175, 0.0634, 0.7217], ["O", 0.7865, 0.9746, 0.455], ["Ge", 0.508, 0.5886, 0.2542], ["Ge", 0.2776, 0.5582, 0.8808], ["O", 0.1114, 0.3874, 0.3538], ["O", 0.2203, 0.4176, 0.1426], ["Ge", 0.933, 0.7262, 0.3265], ["Ge", 0.8046, 0.2861, 0.2473], ["O", 0.1829, 0.3815, 0.5834], ["O", 0.0835, 0.0284, 0.2405], ["O", 0.823, 0.6238, 0.8161], ["O", 0.4025, 0.5176, 0.8315], ["O", 0.5865, 0.0785, 0.411], ["O", 0.5125, 0.1154, 0.1982], ["O", 0.9859, 0.8369, 0.2585], ["O", 0.9944, 0.4369, 0.1635], ["Ge", 0.3117, 0.7435, 0.7131], ["Ge", 0.0026, 0.939, 0.1672], ["O", 0.5735, 0.4713, 0.2866], ["O", 0.0993, 0.1637, 0.5614], ["O", 0.0883, 0.2405, 0.1793], ["Ge", 0.5506, 0.1496, 0.0682], ["Ge", 0.1747, 0.6715, 0.3539], ["O", 0.7607, 0.4016, 0.4547], ["Ge", 0.3043, 0.1227, 0.9938], ["O", 0.6448, 0.2515, 0.7286], ["O", 0.698, 0.0507, 0.8276], ["O", 0.9364, 0.7653, 0.9502], ["Ge", 0.5052, 0.6107, 0.7947], ["Al", 0.6986, 0.4696, 0.3476], ["O", 0.2308, 0.6596, 0.7961], ["O", 0.2364, 0.7918, 0.3686], ["Al", 0.292, 0.8491, 0.4848], ["Ge", 0.7778, 0.0762, 0.1317], ["Ge", 0.339, 0.2272, 0.4048], ["Ge", 0.7794, 0.0559, 0.5672], ["O", 0.0903, 0.2832, 0.7616], ["Ge", 0.5717, 0.1748, 0.3109], ["O", 0.7914, 0.4313, 0.2272], ["O", 0.6726, 0.2723, 0.2971], ["Ge", 0.8383, 0.0625, 0.7992], ["Ge", 0.1706, 0.1337, 0.2165], ["Ge", 0.8536, 0.3039, 0.4806], ["O", 0.2791, 0.1124, 0.1316], ["Ge", 0.8386, 0.6631, 0.9448], ["O", 0.174, 0.6255, 0.2191], ["O", 0.8768, 0.9815, 0.1164], ["O", 0.6175, 0.5432, 0.753], ["O", 0.3185, 0.1861, 0.5445], ["O", 0.5221, 0.6864, 0.9142], ["O", 0.4312, 0.8628, 0.4758], ["O", 0.2517, 0.7674, 0.5923], ["O", 0.7892, 0.6131, 0.5966], ["O", 0.5526, 0.6717, 0.148], ["O", 0.2317, 0.5717, 0.4424], ["O", 0.4434, 0.6937, 0.6994], ["O", 0.6116, 0.5004, 0.0171], ["O", 0.2778, 0.6043, 0.0143], ["Ge", 0.1994, 0.4391, 0.4472], ["O", 0.7263, 0.0584, 0.2604], ["O", 0.0965, 0.8876, 0.8225], ["Ge", 0.2095, 0.3145, 0.8342], ["O", 0.8723, 0.5463, 0.0219], ["O", 0.6318, 0.7576, 0.521], ["O", 0.9658, 0.3471, 0.5572], ["O", 0.8447, 0.766, 0.4259], ["O", 0.3257, 0.868, 0.7809], ["O", 0.6451, 0.0436, 0.613], ["O", 0.3169, 0.2957, 0.744], ["O", 0.802, 0.193, 0.5492], ["O", 0.5795, 0.2871, 0.0756], ["O", 0.3234, 0.3655, 0.4504], ["O", 0.5025, 0.3387, 0.8773], ["O", 0.4452, 0.1215, 0.9797], ["O", 0.4653, 0.2517, 0.3609], ["Ge", 0.1071, 0.375, 0.2113], ["Ge", 0.2213, 0.9537, 0.8124], ["O", 0.8811, 0.6443, 0.2234], ["O", 0.8307, 0.209, 0.1342], ["O", 0.4779, 0.1419, 0.7489], ["O", 0.8975, 0.2613, 0.3498], ["Ge", 0.6072, 0.3721, 0.9666], ["O", 0.6128, 0.8623, 0.3276], ["Ge", 0.0727, 0.2878, 0.6224], ["Ge", 0.999, 0.8869, 0.9249], ["Ge", 0.5336, 0.7869, 0.4238], ["Al", 0.3282, 0.3254, 0.6024], ["O", 0.7128, 0.6034, 0.3747], ["O", 0.0681, 0.9134, 0.0457], ["O", 0.8626, 0.2024, 0.7899], ["O", 0.7337, 0.3339, 0.9198], ["Ge", 0.6126, 0.1076, 0.7315], ["O", 0.2336, 0.9785, 0.4994], ["O", 0.0393, 0.6603, 0.3902], ["Ge", 0.6768, 0.9781, 0.3664], ["Ge", 0.4871, 0.2879, 0.7488], ["O", 0.4653, 0.3505, 0.6263]]}, "structure_after_r2scan": {"lattice_angstrom": [[12.351, -0.169, -0.259], [-0.169, 12.282, 0.439], [-0.259, 0.439, 12.572]], "sites_fractional": [["Ge", 0.7729, 0.3115, 0.7966], ["O", 0.2492, 0.1789, 0.3281], ["O", 0.1962, 0.4372, 0.8774], ["O", 0.7312, 0.7062, 0.0222], ["O", 0.4616, 0.682, 0.3341], ["O", 0.9337, 0.0024, 0.8977], ["Ge", 0.2487, 0.5737, 0.1302], ["Al", 0.7509, 0.5602, 0.7223], ["O", 0.237, 0.2202, 0.9385], ["Ge", 0.6041, 0.6408, 0.0163], ["O", 0.8071, 0.4289, 0.728], ["O", 0.3625, 0.5317, 0.2042], ["Ge", 0.7357, 0.6743, 0.4785], ["Ge", 0.2133, 0.0818, 0.5826], ["O", 0.2724, 0.9911, 0.9364], ["O", 0.8579, 0.0108, 0.6864], ["O", 0.6676, 0.0704, 0.0709], ["Ge", 0.8746, 0.5227, 0.1607], ["O", 0.2174, 0.0568, 0.7202], ["O", 0.7803, 0.9496, 0.4892], ["Ge", 0.4908, 0.5849, 0.2448], ["Ge", 0.2744, 0.5582, 0.8778], ["O", 0.1217, 0.3817, 0.343], ["O", 0.1737, 0.4515, 0.1185], ["Ge", 0.9252, 0.723, 0.3215], ["Ge", 0.8062, 0.2952, 0.2515], ["O", 0.1882, 0.3836, 0.5685], ["O", 0.0922, 0.0283, 0.245], ["O", 0.8104, 0.6394, 0.8199], ["O", 0.4054, 0.5227, 0.8508], ["O", 0.6124, 0.0645, 0.4166], ["O", 0.5091, 0.1176, 0.2163], ["O", 0.9724, 0.8435, 0.2582], ["O", 0.959, 0.4107, 0.1915], ["Ge", 0.3096, 0.7417, 0.7015], ["Ge", 0.0078, 0.9464, 0.1666], ["O", 0.5527, 0.4663, 0.2906], ["O", 0.0985, 0.1645, 0.5571], ["O", 0.098, 0.2426, 0.1669], ["Ge", 0.5523, 0.1477, 0.0868], ["Ge", 0.1703, 0.6834, 0.3382], ["O", 0.753, 0.3984, 0.4559], ["Ge", 0.3103, 0.1097, 0.9943], ["O", 0.6489, 0.253, 0.7351], ["O", 0.7047, 0.0514, 0.8456], ["O", 0.9414, 0.7649, 0.959], ["Ge", 0.5065, 0.6123, 0.7943], ["Al", 0.6836, 0.4647, 0.3467], ["O", 0.2257, 0.6481, 0.775], ["O", 0.2202, 0.8097, 0.3589], ["Al", 0.2886, 0.8587, 0.4711], ["Ge", 0.7883, 0.0806, 0.1475], ["Ge", 0.3456, 0.231, 0.4112], ["Ge", 0.7652, 0.0463, 0.5809], ["O", 0.0969, 0.282, 0.7514], ["Ge", 0.574, 0.1703, 0.3276], ["O", 0.7694, 0.4386, 0.2268], ["O", 0.6745, 0.2682, 0.3007], ["Ge", 0.8431, 0.0658, 0.8092], ["Ge", 0.1806, 0.1353, 0.212], ["Ge", 0.8463, 0.2998, 0.4836], ["O", 0.2797, 0.1012, 0.1287], ["Ge", 0.8387, 0.6656, 0.9479], ["O", 0.1718, 0.6585, 0.2014], ["O", 0.8927, 0.008, 0.1043], ["O", 0.6121, 0.5402, 0.7539], ["O", 0.3167, 0.1905, 0.5489], ["O", 0.538, 0.6958, 0.9008], ["O", 0.4272, 0.8657, 0.4492], ["O", 0.2517, 0.7709, 0.5788], ["O", 0.7818, 0.6177, 0.5979], ["O", 0.5411, 0.6619, 0.133], ["O", 0.2391, 0.5781, 0.4194], ["O", 0.4404, 0.6918, 0.6923], ["O", 0.6222, 0.4998, 0.0092], ["O", 0.2666, 0.6216, 0.9983], ["Ge", 0.2088, 0.4423, 0.4316], ["O", 0.7765, 0.0384, 0.2813], ["O", 0.1045, 0.8767, 0.8345], ["Ge", 0.2158, 0.3112, 0.8284], ["O", 0.8811, 0.5447, 0.0244], ["O", 0.619, 0.7462, 0.5053], ["O", 0.96, 0.3456, 0.5601], ["O", 0.839, 0.76, 0.4163], ["O", 0.3265, 0.8591, 0.7748], ["O", 0.6337, 0.0405, 0.6322], ["O", 0.3214, 0.3014, 0.7409], ["O", 0.7908, 0.1847, 0.5502], ["O", 0.5817, 0.2876, 0.0812], ["O", 0.3338, 0.3714, 0.444], ["O", 0.5062, 0.338, 0.8757], ["O", 0.4519, 0.1154, 0.9929], ["O", 0.4807, 0.2372, 0.3966], ["Ge", 0.0937, 0.3747, 0.2045], ["Ge", 0.2295, 0.9439, 0.8147], ["O", 0.8757, 0.6448, 0.2175], ["O", 0.8279, 0.2202, 0.144], ["O", 0.4797, 0.1414, 0.7607], ["O", 0.8958, 0.2661, 0.3598], ["Ge", 0.6116, 0.37, 0.9667], ["O", 0.6162, 0.8645, 0.317], ["Ge", 0.0763, 0.2877, 0.6139], ["Ge", 0.0107, 0.8869, 0.9333], ["Ge", 0.5246, 0.7868, 0.4031], ["Al", 0.3328, 0.3293, 0.5999], ["O", 0.7014, 0.5996, 0.3706], ["O", 0.0771, 0.9131, 0.0557], ["O", 0.8678, 0.208, 0.7986], ["O", 0.7364, 0.3274, 0.9275], ["Ge", 0.6138, 0.1057, 0.7465], ["O", 0.2392, 0.9889, 0.4957], ["O", 0.0373, 0.6522, 0.3769], ["Ge", 0.6967, 0.9642, 0.373], ["Ge", 0.4947, 0.2892, 0.7501], ["O", 0.4712, 0.3546, 0.6253]]}, "run_times": ["r²SCAN and HSE06 on the channel's crystal in our DFT code (8 atoms): 52 s on 16 vCPUs (AMD EPYC).", "melt, quench and vibrations of the glass with PET-MAD, 6 runs (115 atoms): 907 to 3,920 s each on 4 vCPUs (AMD EPYC, Intel Xeon).", "r²SCAN relaxation of the glass in our DFT code, 6 runs (115 atoms): 128 to 476 s each on 16 vCPUs (AMD EPYC, Intel Xeon).", "levels of the glass in our DFT code, once with HSE06 and twice with dielectric-dependent PBE0, 6 runs (115 atoms): 392 to 1,211 s each on 16 vCPUs (AMD EPYC).", "melt and quench of the insulator on the channel with PET-MAD, 10 runs (271 atoms): 634 to 6,049 s each on 16 vCPUs (AMD EPYC, Intel Xeon).", "r²SCAN relaxation of the stack in our DFT code, 10 runs (271 atoms): 343 to 614 s each on 16 vCPUs (AMD EPYC, Intel Xeon)."]}